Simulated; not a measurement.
{"material": "amorphous As₈Se₉₂", "nominal_atomic_percent": {"As": 8.0, "Se": 92.0}, "how_its_cells_were_made": "A learned potential (a NEP) cooled 6 melts of about 100 atoms (starting temperature 1200 K) at 0.7 K/ps, under 0.3 GPa, and another, PET-MAD, annealed them. VASP, in r²SCAN+rVV10 without spin, then relaxed each glass's atoms and volume at 0 K. The melts were cooled under a load, which was chosen to bring six trial glasses near their measured densities. So fast a quench leaves more disorder than a real glass has, and the composition may really crystallise or unmix.", "cell": "Number 4 of 6. One cell's values scatter about the glass's.", "atoms_in_the_cell": {"As": 8, "Se": 92}, "structure": {"method": "A learned potential's quench, last relaxed in r²SCAN+rVV10 by our DFT code.", "cubic_cell_side_angstrom": 14.632, "positions_angstrom": {"As": [[1.22, 7.48, 11.0], [10.97, 2.73, 4.11], [3.54, 7.76, 5.31], [14.15, 11.55, 9.82], [5.86, 10.36, 13.87], [1.77, 11.3, 4.57], [0.83, 4.21, 9.6], [3.14, 13.8, 7.03]], "Se": [[14.57, 3.51, 7.44], [6.84, 8.21, 13.35], [1.13, 6.78, 1.14], [5.87, 1.6, 10.43], [1.04, 9.93, 8.78], [11.44, 6.69, 14.27], [5.05, 6.14, 0.56], [7.65, 10.0, 4.96], [8.71, 7.1, 10.35], [0.35, 2.67, 2.31], [8.39, 8.08, 1.82], [4.64, 8.04, 1.89], [12.36, 6.42, 9.65], [14.26, 11.83, 5.6], [0.42, 12.64, 13.43], [14.05, 8.2, 4.57], [3.25, 11.49, 1.34], [8.44, 12.12, 5.6], [11.25, 2.31, 1.74], [2.12, 5.7, 12.37], [12.47, 7.98, 12.61], [10.95, 10.65, 0.7], [8.29, 4.86, 14.14], [2.59, 1.22, 12.12], [3.42, 11.52, 6.31], [4.7, 10.99, 2.98], [0.1, 10.8, 12.05], [12.47, 4.6, 4.37], [9.94, 2.05, 6.96], [8.65, 5.43, 4.39], [13.29, 1.84, 8.48], [9.65, 9.93, 2.54], [6.58, 7.88, 10.99], [12.92, 6.6, 7.4], [7.94, 8.65, 6.87], [10.94, 9.61, 11.88], [10.1, 8.91, 9.79], [11.66, 0.38, 11.0], [12.93, 13.45, 14.08], [9.59, 1.46, 11.4], [1.46, 6.39, 8.85], [3.44, 9.97, 14.0], [6.47, 12.66, 8.06], [9.06, 13.78, 0.49], [6.9, 3.89, 3.94], [12.87, 0.87, 12.97], [3.62, 4.59, 1.71], [8.91, 12.81, 10.88], [8.07, 14.06, 8.87], [1.07, 0.75, 1.13], [11.2, 5.6, 6.12], [13.34, 9.72, 6.2], [4.35, 13.42, 0.11], [3.62, 2.39, 10.37], [3.24, 2.96, 7.09], [10.58, 4.68, 13.43], [3.25, 3.92, 4.86], [13.09, 8.8, 2.48], [8.29, 0.81, 5.86], [13.33, 4.52, 10.71], [6.51, 2.18, 12.57], [10.79, 12.1, 5.09], [4.42, 13.42, 9.03], [7.86, 1.78, 3.68], [7.71, 10.87, 10.74], [14.17, 14.41, 7.81], [6.82, 4.56, 12.39], [2.02, 5.87, 4.99], [5.57, 14.33, 1.81], [0.4, 9.01, 1.2], [5.6, 11.37, 11.7], [0.09, 13.66, 2.38], [9.66, 6.19, 2.41], [9.83, 3.52, 10.23], [13.17, 3.52, 1.11], [1.9, 13.6, 3.94], [12.29, 0.81, 4.96], [5.47, 7.29, 4.0], [4.66, 6.96, 7.3], [5.34, 1.97, 6.85], [0.8, 13.57, 9.66], [8.51, 3.42, 8.34], [3.36, 8.53, 11.29], [4.42, 2.65, 0.77], [11.29, 13.79, 3.58], [3.11, 10.4, 9.78], [9.38, 11.78, 13.97], [5.84, 8.88, 7.89], [4.82, 0.07, 5.54], [0.28, 5.76, 13.84], [7.5, 13.02, 2.1], [2.56, 2.77, 13.84]]}}, "density": {"method": "The volume that VASP's r²SCAN+rVV10 gave after the learned potential's quench.", "known_error": "It was about 4% under the measured density in 32 chalcogenide glasses and films.", "g_per_cm3": 4.17}, "thermal_conductivity": {"method": "Calculated by the harmonic theory of Allen and Feldman, in r²SCAN+rVV10 without spin, by our plane-wave PAW DFT code. That relaxed the cell's atoms again at its volume, to 0.003 eV/Å, and found its force constants by perturbation theory, at 300 eV and Γ. They were interpolated to 4×4×4 wavevectors, with the long-ranged forces of the Born charges. A mode's diffusivity sums its couplings to the others by the heat flux, and we gave that sum's delta function a Gaussian's standard deviation of 0.34 meV, which is four spacings of the lower half of the modes. The modes have Bose–Einstein statistics, and the structure is frozen at every temperature. Anharmonicity, the long free paths of sound waves, any electrons' heat and a film's interfaces are left out.", "known_error": "It usually reads low, and it failed its check on changes. For about 35 chalcogenide glasses and films at room temperature, it gave a median of about 0.75 of the measured value, and 0.6 to 1.15 for eight in ten. Most bulk selenides read about 0.7, as did Ge₂Sb₂Te₅, the best-measured film, while one laboratory's films and two Te-rich glasses mostly read high. It followed the changes among bulk Ge–Ga–Se glasses, but among like tellurides it did worse than assuming none. Other temperatures are unchecked, and many such glasses soften or crystallise below 600 K.", "at_300_k_w_per_m_k": 0.133, "along_x_y_and_z_at_300_k_w_per_m_k": [0.112, 0.151, 0.136], "by_temperature_w_per_m_k": {"100 K": 0.123, "150 K": 0.129, "200 K": 0.131, "250 K": 0.132, "300 K": 0.133, "400 K": 0.134, "500 K": 0.134, "600 K": 0.134}}, "dielectric_response": {"method": "Perturbation theory in r²SCAN+rVV10 by our DFT code, on one shifted k-point, with the ions' part from the harmonic modes at Γ. One soft mode can dominate that part in a cell.", "known_error": "These weren't checked against measurements, and defect levels in a quenched cell's gap can inflate them. In 99 chalcogenide cells the electronic constant was a median 6% above that of a method in VASP, and the static one 9%.", "electronic_dielectric_constant": 7.32, "static_dielectric_constant": 8.91, "mean_born_charges_e": {"As": 1.58, "Se": -0.14}}, "run_times": ["r²SCAN+rVV10 relaxation, perturbation theory with a field and Allen–Feldman sums in our DFT code (100 atoms): 1,159 s on 16 vCPUs (AMD EPYC)."]}